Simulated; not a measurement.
{"formula": "Ni2SiO4", "space_group": "Pnma", "property": "vacancy", "of": {"defect": "Si vacancy", "charge": 0}, "method": {"name": "r²SCAN+U (U = 2.4 eV on Ni) supercell, relaxed in a fixed cell", "program": "dft"}, "notes": ["It is in an antiferromagnetic supercell of 112 atoms that repeats every 11.2 Å.", "In the compound the chemical potential of Si is at most its element's, and wherever it is lower, the vacancy costs less by as much.", "Only the neutral defect was calculated, though in a crystal with a gap a charged one may cost less.", "The remaining notes are on the crystal's structure and ground state.", "In our tests on oxides of divalent Mn or Ni, the gap in r²SCAN with a U was mostly too narrow, by up to 1.8 eV.", "r²SCAN+U can choose the wrong magnetic order, or give one to a crystal that really has none."], "structure": {"cell": {"a": 10.14, "b": 5.92, "c": 4.735}, "sites": [["Ni", "4a", 0, 0, 0], ["Ni", "4c", 0.2268, 0.25, 0.4928], ["Si", "4c", 0.4058, 0.25, 0.9267], ["O", "4c", 0.055, 0.25, 0.7171], ["O", "4c", 0.4065, 0.25, 0.2682], ["O", "8d", 0.163, 0.5301, 0.2744]], "relaxed_in": "r²SCAN+U (U = 2.4 eV on Ni)", "starting_structure": "a measured one from the Crystallography Open Database"}, "values": {"formation_energy_with_its_atom_put_in_its_element_eV": 12.22, "element_as": "Si (space group Fd-3m)", "change_of_net_moment_muB": 4.0}, "ground_state": {"method": "r²SCAN+U", "program": "dft", "energy_above_hull_meV_per_atom": 0, "magnetic_order": "antiferromagnetic"}, "notes_on_the_results": {"notes": ["A magnetic order or a slight distortion makes its Si atoms unlike, and this is the cheapest that was calculated.", "Relaxing moves the nearest atoms: 4 O by 0.17 to 0.29 Å outwards.", "The crystal's gap in r²SCAN+U is 3.88 eV, and the vacancy leaves 4.0 empty states in it, about 1.0 eV above the valence band (from 0.7 to 1.3 eV in this cell). Further empty levels lie down to about 0.2 eV under the conduction band, and its filled levels lie up to about 0.2 eV above the valence band.", "If Si's charge in the crystal is +4, as was assumed, its vacancy leaves four holes. A U can hold them on single atoms, so relaxations were started with them on chosen atoms, and with none chosen. In the lowest, no single atom with a U takes up much of them. Of the three starts, one ended in that state. The start on 3 Ni at 2.7 Å and 1 Ni at 3.2 Å ended with them on no single atom with a U, 0.21 eV higher, and with a net moment of 2.0 μB in the cell against the lowest's 4.0. The start on 3 Ni at 2.7 Å and 1 Ni at 4.4 Å ended with them on no single atom with a U, 0.26 eV higher, and with a net moment of 2.0 μB in the cell against the lowest's 4.0. No start put a lone hole on a single anion. Other placements may be lower.", "A learned potential (PET-OMat) gave DFT its first guesses. It also pushed the atoms around this vacancy to look for other minima, and the lowest that it reached in that way led DFT to a higher form. Three further starting structures for DFT, on one of the sites, had a new bond or two between the vacancy's anions. Those gave no clearly lower form. Also relaxed: another Si from its first guess, 0.18 eV higher (its largest move is O's 0.31 Å); Si from a starting structure with bonded anions, 0.26 eV higher (its largest move is O's 0.32 Å); another Si from a pushed guess, 0.69 eV higher (its largest move is O's 1.32 Å, its shortest new contact is O–O at 1.40 Å and its highest filled level lies about 0.6 eV above the valence band); Si from a starting structure with bonded anions, 0.69 eV higher; Si from a pushed guess, 0.79 eV higher; Si from a starting structure with bonded anions, 0.95 eV higher."]}, "run_times": {"this_property": ["The learned potential PET-OMat, relaxations of a supercell with a vacancy (111 atoms, 2 defect positions): 1.9 min on 16 vCPUs (AMD EPYC).", "r²SCAN+U relaxation in a fixed cell, 24 runs (4 k-points, spin-polarised): from 66 s (112 atoms, 5 steps) to 9.6 min (111 atoms, 24 steps) on 16 vCPUs (AMD EPYC), summing to 85 min.", "r²SCAN+U single point, 2 runs (56 atoms, spin-polarised): 41 s (8 k-points) and 2.5 min (32 k-points) on 4 vCPUs (Intel Xeon).", "r²SCAN+U single point (111 atoms, 16 k-points, spin-polarised): 2.3 min on 16 vCPUs (AMD EPYC).", "Together these used 24 vCPU-hours.", "Its runs, timed or not, include those on the perfect crystal, but not any shared ones behind its element's energy."]}}